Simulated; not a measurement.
{"series": "infrared bands: dissociative adsorption, as the site's atoms change (reaction: H₂O(g) → OH* + H*; crystal: Si; face: (001)-2×1; cover of the other sites: none; site: the two atoms of one dimer)", "what_changes": "the site's atoms", "about": "These values are gathered from the members' own records, and the series may have further members that aren't given here. A pair of members is compared in the methods that have both. The methods disagree on it if two put it in opposite orders, each by more than any stated margin, and it's otherwise too close to tell if one is within that margin. Signs are counted likewise. A percentage is null where the mean size is within the margin. Agreement between methods doesn't show that they're right.", "quantities": [{"quantity": "the harmonic wavenumber of the mean O–H stretch of OH on A, after the step, in cm⁻¹", "methods_and_checks": ["Plane-wave PAW DFT on slabs in VASP 6.6.1, with each method's force constants at its own minimum, for the atoms around the named group alone. In the quantity's name, M stands for an added group's central atom, A for one of the face's own atoms other than C, N, O or a chalcogen, and Hal for a halogen. A mean is over r²SCAN+rVV10's modes of that motion, by our code's assignment, whatever their phase or intensity, so neither it nor a highest mode need be where a member's band peaks. The other methods' modes are matched to those. Anharmonicity, which these values lack, lowers a stretch of H by about 4%, or more if it's hydrogen-bonded. Against 31 measured bands of groups on semiconductors, r²SCAN+rVV10's wavenumbers (with anharmonicity for stretches of H, and otherwise harmonic) are a median 0.6% off, or 12 cm⁻¹, with 12 too high. 30 are within 6%, and the worst is 7% off. Of 23 differences of 20 cm⁻¹ or more between like bands, 23 have the right sign, and their median error is 30%. That passed our marks, which were a median of 2.5%, nine in ten within 6%, four signs in five, and differences to 50%."], "members": [{"member": "at the two atoms of one dimer (bare Si and bare Ge)", "note": "Here it's the mean O–H stretch of OH on Si.", "r²SCAN+rVV10": 3795.0, "rev-vdW-DF2": 3661.0, "PBEsol": 3683.0}, {"member": "at the two atoms of one dimer (bare Si and bare Si)", "note": "Here it's the mean O–H stretch of OH on Si.", "r²SCAN+rVV10": 3795.0, "rev-vdW-DF2": 3661.0, "PBEsol": 3684.0}], "agreement": {"margin": 10.0, "all methods": {"on_each_member's_sign": {"agree": 2, "disagree": 0}, "on_each_pair's_order": {"agree": 0, "disagree": 0, "too_close_to_tell": 1}}, "rev-vdW-DF2 against r²SCAN+rVV10": {"on_each_member's_sign": {"agree": 2, "disagree": 0}, "on_each_pair's_order": {"agree": 0, "disagree": 0, "too_close_to_tell": 1}, "mean_difference": -134.0, "mean_absolute_difference_as_percent_of_the_mean_size": 3.5, "mean_absolute_difference_in_changes_between_members_as_percent_of_their_mean_size": null}, "PBEsol against r²SCAN+rVV10": {"on_each_member's_sign": {"agree": 2, "disagree": 0}, "on_each_pair's_order": {"agree": 0, "disagree": 0, "too_close_to_tell": 1}, "mean_difference": -112.0, "mean_absolute_difference_as_percent_of_the_mean_size": 2.9, "mean_absolute_difference_in_changes_between_members_as_percent_of_their_mean_size": null}}}, {"quantity": "the harmonic wavenumber of the mean A–H stretch of AH, after the step, in cm⁻¹", "methods_and_checks": ["Plane-wave PAW DFT on slabs in VASP 6.6.1, with each method's force constants at its own minimum, for the atoms around the named group alone. In the quantity's name, M stands for an added group's central atom, A for one of the face's own atoms other than C, N, O or a chalcogen, and Hal for a halogen. A mean is over r²SCAN+rVV10's modes of that motion, by our code's assignment, whatever their phase or intensity, so neither it nor a highest mode need be where a member's band peaks. The other methods' modes are matched to those. Anharmonicity, which these values lack, lowers a stretch of H by about 4%, or more if it's hydrogen-bonded. Against 31 measured bands of groups on semiconductors, r²SCAN+rVV10's wavenumbers (with anharmonicity for stretches of H, and otherwise harmonic) are a median 0.6% off, or 12 cm⁻¹, with 12 too high. 30 are within 6%, and the worst is 7% off. Of 23 differences of 20 cm⁻¹ or more between like bands, 23 have the right sign, and their median error is 30%. That passed our marks, which were a median of 2.5%, nine in ten within 6%, four signs in five, and differences to 50%."], "members": [{"member": "at the two atoms of one dimer (bare Si and bare Ge)", "note": "Here it's the mean Ge–H stretch of GeH on three Si.", "r²SCAN+rVV10": 2079.0, "rev-vdW-DF2": 1985.0, "PBEsol": 2012.0}, {"member": "at the two atoms of one dimer (bare Si and bare Si)", "note": "Here it's the mean Si–H stretch of SiH on three Si.", "r²SCAN+rVV10": 2161.0, "rev-vdW-DF2": 2084.0, "PBEsol": 2096.0}], "agreement": {"margin": 10.0, "all methods": {"on_each_member's_sign": {"agree": 2, "disagree": 0}, "on_each_pair's_order": {"agree": 1, "disagree": 0}}, "rev-vdW-DF2 against r²SCAN+rVV10": {"on_each_member's_sign": {"agree": 2, "disagree": 0}, "on_each_pair's_order": {"agree": 1, "disagree": 0}, "mean_difference": -85.5, "mean_absolute_difference_as_percent_of_the_mean_size": 4.0, "mean_absolute_difference_in_changes_between_members_as_percent_of_their_mean_size": 20.7}, "PBEsol against r²SCAN+rVV10": {"on_each_member's_sign": {"agree": 2, "disagree": 0}, "on_each_pair's_order": {"agree": 1, "disagree": 0}, "mean_difference": -66.0, "mean_absolute_difference_as_percent_of_the_mean_size": 3.1, "mean_absolute_difference_in_changes_between_members_as_percent_of_their_mean_size": 2.4}}}, {"quantity": "the harmonic wavenumber of the highest heavy-atom stretch of OH on A, after the step, in cm⁻¹", "methods_and_checks": ["Plane-wave PAW DFT on slabs in VASP 6.6.1, with each method's force constants at its own minimum, for the atoms around the named group alone. In the quantity's name, M stands for an added group's central atom, A for one of the face's own atoms other than C, N, O or a chalcogen, and Hal for a halogen. A mean is over r²SCAN+rVV10's modes of that motion, by our code's assignment, whatever their phase or intensity, so neither it nor a highest mode need be where a member's band peaks. The other methods' modes are matched to those. Anharmonicity, which these values lack, lowers a stretch of H by about 4%, or more if it's hydrogen-bonded. Against 31 measured bands of groups on semiconductors, r²SCAN+rVV10's wavenumbers (with anharmonicity for stretches of H, and otherwise harmonic) are a median 0.6% off, or 12 cm⁻¹, with 12 too high. 30 are within 6%, and the worst is 7% off. Of 23 differences of 20 cm⁻¹ or more between like bands, 23 have the right sign, and their median error is 30%. That passed our marks, which were a median of 2.5%, nine in ten within 6%, four signs in five, and differences to 50%."], "members": [{"member": "at the two atoms of one dimer (bare Si and bare Ge)", "note": "Here it's the highest heavy-atom stretch of OH on Si.", "r²SCAN+rVV10": 888.0, "rev-vdW-DF2": 857.0, "PBEsol": 861.0}, {"member": "at the two atoms of one dimer (bare Si and bare Si)", "note": "Here it's the highest heavy-atom stretch of OH on Si.", "r²SCAN+rVV10": 883.0, "rev-vdW-DF2": 856.0, "PBEsol": 860.0}], "agreement": {"margin": 10.0, "all methods": {"on_each_member's_sign": {"agree": 2, "disagree": 0}, "on_each_pair's_order": {"agree": 0, "disagree": 0, "too_close_to_tell": 1}}, "rev-vdW-DF2 against r²SCAN+rVV10": {"on_each_member's_sign": {"agree": 2, "disagree": 0}, "on_each_pair's_order": {"agree": 0, "disagree": 0, "too_close_to_tell": 1}, "mean_difference": -29.0, "mean_absolute_difference_as_percent_of_the_mean_size": 3.3, "mean_absolute_difference_in_changes_between_members_as_percent_of_their_mean_size": null}, "PBEsol against r²SCAN+rVV10": {"on_each_member's_sign": {"agree": 2, "disagree": 0}, "on_each_pair's_order": {"agree": 0, "disagree": 0, "too_close_to_tell": 1}, "mean_difference": -25.0, "mean_absolute_difference_as_percent_of_the_mean_size": 2.8, "mean_absolute_difference_in_changes_between_members_as_percent_of_their_mean_size": null}}}]}